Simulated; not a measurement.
{"formula": "FeSbS", "space_group": "P2_1/c", "property": "point defect", "of": {"defect": "F on S's site"}, "method": {"name": "r²SCAN supercell at one k-point, searched from several starting structures in PBEsol, corrected for its size, and set against HSE06's band edges", "program": "VASP 6.6.1, with our DFT code for the band edges and the permittivity, and pydefect 0.10.1 for the correction", "known_error": "Twenty donors' levels were 0.15 eV from measured ones on average, but the seven deeper than 0.1 eV were 0.4 off and the worst 1.4; formation energies were 0.5 eV off for Schottky and Frenkel pairs, nearly all in halides, and a like calculation of neutral oxygen vacancies was 0.8 eV off."}, "notes": ["Charges from +1 to −3 were calculated, in a supercell of 72 atoms whose images lie 11.2 Å apart. There, at one mean-value k-point, away from Γ, VASP relaxed 22 defect structures with PBEsol, and then, with r²SCAN, the best at each charge that the defect held. A relaxation stops, often at its first step in the second functional, once it is predicted to gain under 4 meV more in the first or 8 meV in the second, and that gain is counted. One that runs out of steps may have up to 50 meV left. The size correction (after Kumagai and Oba) uses a static permittivity of 33 to 35 by axis.", "This method has missed carriers that trap themselves on low-spin Co in its oxides, so it may miss one on Fe here, and a level near a band edge may in truth be deeper."], "caution": "Some of these results are doubtful; see the notes after them.", "values": {"host_band_gap_eV": 1.31, "stable_charges": [1, 0, -1], "further_charges_may_be_stable": true, "transition_levels": [{"charges": "+1/0", "above_valence_band_eV": 0.43, "below_conduction_band_eV": 0.89}, {"charges": "0/-1", "above_valence_band_eV": 1.09, "below_conduction_band_eV": 0.22}], "formation_energy_with_fermi_level_at_valence_band_top_eV": {"+1": 1.74, "0": 2.17, "-1": 3.26}, "formation_energy_with_fermi_level_in_mid_gap_eV": 2.17, "growth_for_these_energies": {"favours_the_defect": "most", "chemical_potentials_from_elements_at_0_K_eV": {"F": -3.55, "S": -1.1}, "in_equilibrium_with": ["the phases into which the crystal would decompose, in its place", "elemental Fe", "solid FeS from the Materials Project", "solid FeF₂ from the Materials Project"]}, "unpaired_electrons": {"+1": 0, "0": 1, "-1": 2}, "capture_of_a_carrier": {"charge_before": 1, "captures": "electron", "zero_phonon_line_eV": 0.88, "relaxation_energy_eV": 0.17, "mean_phonon_energy_meV": 34, "huang_rhys_factor": 4.9, "classical_barrier_to_nonradiative_capture_eV": 0.76, "emission_peak_if_radiative_eV": 0.72, "emission_width_at_300_K_eV": 0.24}}, "structure": {"cell": {"a": 6.018, "b": 5.908, "c": 5.996, "beta": 112.19}, "sites": [["Fe", "4e", 0.1986, 0.0169, 0.1972], ["Sb", "4e", 0.3527, 0.6319, 0.1305], ["S", "4e", 0.1415, 0.137, 0.8288]], "relaxed_in": "r²SCAN", "starting_structure": "a measured one from the Crystallography Open Database"}, "ground_state": {"method": "r²SCAN", "program": "our DFT code", "energy_above_hull_meV_per_atom": 114, "magnetic_order": "none"}, "notes_on_the_results": {"notes": ["Aligned by the mean electrostatic potential, HSE06's valence-band top lies 0.38 eV below r²SCAN's, and its conduction-band bottom 0.11 eV above r²SCAN's, whose gap is 0.83 eV with the supercell's settings. These values leave out spin–orbit coupling, which hardly changes the ground state's gap. Unless it is said below, a deep level stays put while those edges move, so its depth changes by that edge's shift.", "At a charge of −1 the electron has a wide orbital made of the band's own states, so that electron's energy is counted from the conduction-band bottom, and moves with it from r²SCAN to HSE06.", "At a charge of +1, it has 2 Fe at 2.03 to 2.07 Å and 1 Sb at 2.74 Å, where S had 3 Fe at 2.19 to 2.26 Å and 1 Sb at 2.59 Å (of which 1 Fe is now 2.60 Å away). At a charge of 0, with one unpaired electron and 46% of the atoms' spin on two Fe, it has 2 Fe at 2.11 to 2.19 Å and 1 Sb at 2.63 Å, where S had 3 Fe at 2.19 to 2.26 Å and 1 Sb at 2.59 Å (of which 1 Fe is now 2.58 Å away). At a charge of −1, with two unpaired electrons and 42% of the atoms' spin on three Fe, it has 3 Fe at 2.11 to 2.53 Å and 1 Sb at 2.68 Å, where S had 3 Fe at 2.19 to 2.26 Å and 1 Sb at 2.59 Å.", "These energies put the crystal 114 meV per atom above its competing phases of other formulas, so it is taken as level with them, which narrows the chemical potentials' range or fixes them.", "At a charge of +1 the defect can capture an electron from the conduction-band bottom, which frees 0.88 eV. The atoms then move, by 1.5 amu^½ Å in mass-weighted distance, and give 0.17 eV to phonons, so the emission peaks at 0.72 eV. Of that relaxation, 0.02 eV is the correction for the cell's size, mostly for the ions' polarisation beyond it. The motion and its forces are only those within the cell. By the forces that set off that motion, the phonons' mean energy is 34 meV, and so the Huang–Rhys factor is 4.9. That makes the band 0.18 eV wide at half its height in the cold, and 0.24 eV at 300 K. The two states' parabolas cross 0.76 eV up, which is the classical barrier to capture without light. Any error in HSE06's gap passes into these energies. Stiff modes rule the phonons' mean energy, so the Huang–Rhys factor is a lower bound. In our tests in GaN, this method's emission peaks were 0.15 to 0.9 eV too low.", "These further numbers aren't settled. A state at a charge of −2 isn't counted, since a carrier is too loosely held for this method to be trusted on its energy. If it is counted, then by r²SCAN's own states, at +1, 0, −1, −2 and −3, (−1/−2) lies 0.01 eV below the conduction-band bottom. A carrier in a wide orbital is counted from its band edge there, and moves with it from r²SCAN to HSE06. The energy of so spread an electron depends on the cell. At its one k-point, the perfect crystal's lowest empty level lies 0.02 eV above the conduction-band bottom.", "With the Fermi level at the valence-band top, the formation energy is 5.94 eV at a charge of −3. By these runs that charge is never stable, and in a larger cell the defect may not keep it.", "F₂ is taken as no richer than at 1000 K and 1 bar, and all else is at 0 K. No growth is in equilibrium with so unstable a crystal. Its own atoms' chemical potentials are on average 0.11 eV higher than those that are used, and one element's may be many times that, which would shift the formation energies, but not the levels.", "Each charge's spin was chosen at a k-point that splits degenerate levels, and in PBEsol unless another came close there, so a higher one may be the true one. Only the nearest neighbours are listed, so longer bonds may be left out. HSE06 may make the gap of a non-magnetic compound of Fe far too wide, as it does pyrite's by over 1 eV, so levels may lie nearer one edge or both than is given. The edges' error also passes into the formation energies of charged states, and of those with a shallow or localised carrier.", "The remaining notes are on the crystal's structure and ground state.", "Without spin–orbit coupling, a narrow gap in r²SCAN of a compound of Sb, Te, Hg or Tl can be too wide as well as too narrow."]}, "run_times": {"this_property": ["Our DFT code, r²SCAN single point (12 atoms, 48 k-points): 9 s on 4 vCPUs (AMD EPYC).", "Our DFT code, HSE06 single point with band energies (12 atoms, 80 k-points, bands at 4 k-points): 2.6 min on 16 vCPUs (AMD EPYC).", "Our DFT code, HSE06 single point (12 atoms, 80 k-points): 82 s on 16 vCPUs (AMD EPYC).", "Our DFT code, r²SCAN single point with band energies (12 atoms, 96 k-points, bands at 4 k-points): 12 s on 4 vCPUs (AMD EPYC).", "Our DFT code, r²SCAN DFPT Γ-point phonons, permittivity and Born charges with their ground state (12 atoms, 120 k-points, further k-points of its own for the field's response): 58 s on 16 vCPUs (AMD EPYC).", "pydefect, finite-size charge corrections, 24 runs: 2 to 4 s each on 4 vCPUs, summing to 61 s.", "Its runs, timed or not, include those on the perfect crystal, and any on an element, but not those behind its hull of competing phases."]}}